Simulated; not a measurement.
{"series": "The ions of Ni(CO)2L (L neutral), in the gas", "what_changes": "the ligand L", "about": "These values are gathered from the members' own records, and the series may have further members that aren't given here. A pair of members is compared in the methods that have both. The methods disagree on it if two put it in opposite orders, each by more than any stated margin, and it's otherwise too close to tell if one is within that margin. Signs are counted likewise. A percentage is null where the mean size is within the margin. Agreement between methods doesn't show that they're right.", "quantities": [{"quantity": "the vertical ionisation energy, in eV", "methods_and_checks": ["Single points in PySCF, in a triple-zeta basis with diffuse functions (quadruple zeta for CCSD(T)), on ωB97X-D3(BJ) structures, with a shared spin–orbit shift and, unless the value is vertical, zero-point energy. A member may never have been made. The check that follows covers only the members that are marked as within it. On 24 measured vertical ionisation energies of transition metals' compounds (d⁰ and d¹⁰ halides and oxides, metallocenes and two carbonyls), ωB97M-V is off by a mean of 0.22 eV (2.3%), which passes the limit of 5% that was set beforehand, as do its trends."], "members": [{"member": "Ni(C2H4)(CO)2 (L = C2H4, ethylene)", "note": "ωB97M-V is 0.51 eV from CCSD(T) for this value, so the main value is unsure. CCSD(T) is unsure, since its triples move it by 0.87 eV for this value. Its own record has more doubts.", "ωB97M-V": 7.89, "PBE0-D3(BJ)": 7.99, "r²SCAN-D4": 8.51, "B2GP-PLYP-D3(BJ)": 9.49, "CCSD(T)": 8.4}, {"member": "Ni(vtms)(CO)2 (L = vtms, vinyltrimethylsilane)", "note": "The double hybrid lies 1.11 eV outside the other functionals' range for this value. Either side may be wrong, as where one determinant describes a species badly. ", "ωB97M-V": 7.66, "PBE0-D3(BJ)": 7.74, "r²SCAN-D4": 8.18, "B2GP-PLYP-D3(BJ)": 9.29}, {"member": "Ni(C2Me2)(CO)2 (L = C2Me2, 2-butyne)", "note": "The double hybrid lies 1.26 eV outside the other functionals' range for this value. Either side may be wrong, as where one determinant describes a species badly.", "ωB97M-V": 7.65, "PBE0-D3(BJ)": 7.74, "r²SCAN-D4": 7.98, "B2GP-PLYP-D3(BJ)": 9.24}, {"member": "Ni(CO)3 (L = CO, carbonyl)", "note": "ωB97M-V is 0.51 eV from CCSD(T) for this value, so the main value is unsure. CCSD(T) is unsure, since its triples move it by 0.97 eV for this value. Its own record has more doubts.", "ωB97M-V": 8.22, "PBE0-D3(BJ)": 8.37, "r²SCAN-D4": 8.94, "B2GP-PLYP-D3(BJ)": 9.98, "CCSD(T)": 8.73}, {"member": "Ni(CO)2(N2) (L = N2, dinitrogen)", "note": "ωB97M-V is 0.54 eV from CCSD(T) for this value, so the main value is unsure. CCSD(T) is unsure, since its triples move it by 1.01 eV for this value. Its own record has more doubts.", "ωB97M-V": 7.83, "PBE0-D3(BJ)": 8.05, "r²SCAN-D4": 8.65, "CCSD(T)": 8.38}, {"member": "Ni(CO)2(CNMe) (L = CNMe, methyl isocyanide)", "note": "ωB97M-V is 0.59 eV from CCSD(T) for this value, so the main value is unsure. CCSD(T) is unsure, since its triples move it by 0.98 eV for this value. Its own record has more doubts.", "ωB97M-V": 7.12, "PBE0-D3(BJ)": 7.29, "r²SCAN-D4": 7.8, "CCSD(T)": 7.72}, {"member": "Ni(CO)2(PF3) (L = PF3, trifluorophosphine)", "note": "The double hybrid lies 1.07 eV outside the other functionals' range for this value. Either side may be wrong, as where one determinant describes a species badly.", "ωB97M-V": 8.36, "PBE0-D3(BJ)": 8.47, "r²SCAN-D4": 8.98, "B2GP-PLYP-D3(BJ)": 10.05}, {"member": "Ni(CO)2(PH3) (L = PH3, phosphine)", "note": "ωB97M-V is 0.55 eV from CCSD(T) for this value, so the main value is unsure. CCSD(T) is unsure, since its triples move it by 0.95 eV for this value. Its own record has more doubts.", "ωB97M-V": 7.53, "PBE0-D3(BJ)": 7.62, "r²SCAN-D4": 8.17, "B2GP-PLYP-D3(BJ)": 9.25, "CCSD(T)": 8.08}, {"member": "Ni(CO)2(PMe3) (L = PMe3, trimethylphosphine)", "note": "The double hybrid lies 1.27 eV outside the other functionals' range for this value. Either side may be wrong, as where one determinant describes a species badly.", "ωB97M-V": 7.08, "PBE0-D3(BJ)": 7.15, "r²SCAN-D4": 7.56, "B2GP-PLYP-D3(BJ)": 8.83}, {"member": "Ni(CO)2(NH3) (L = NH3, ammine)", "note": "ωB97M-V is 0.50 eV from CCSD(T) for this value, so the main value is unsure. CCSD(T) is unsure, since its triples move it by 0.94 eV for this value. Its own record has more doubts.", "ωB97M-V": 6.94, "PBE0-D3(BJ)": 7.05, "r²SCAN-D4": 7.58, "B2GP-PLYP-D3(BJ)": 8.68, "CCSD(T)": 7.44}, {"member": "Ni(CO)2(NMe3) (L = NMe3, trimethylamine)", "note": "The double hybrid lies 1.10 eV outside the other functionals' range for this value. Either side may be wrong, as where one determinant describes a species badly.", "ωB97M-V": 6.81, "PBE0-D3(BJ)": 6.91, "r²SCAN-D4": 7.45, "B2GP-PLYP-D3(BJ)": 8.54}, {"member": "Ni(CO)2(py) (L = py, pyridine)", "note": "The double hybrid lies 1.10 eV outside the other functionals' range for this value. Either side may be wrong, as where one determinant describes a species badly.", "ωB97M-V": 6.7, "PBE0-D3(BJ)": 6.81, "r²SCAN-D4": 7.36, "B2GP-PLYP-D3(BJ)": 8.46}, {"member": "Ni(CO)2(NCMe) (L = NCMe, acetonitrile)", "note": "Ni(CO)2(NCMe) has 1 further Ni–C contact at a bonding distance (1.94 Å). The methods disagree on the form of Ni(CO)2(NCMe): another is lower in B2GP-PLYP-D3(BJ), by up to 0.22 eV. ωB97M-V is 0.54 eV from CCSD(T) for this value, so the main value is unsure. Its own record has more doubts.", "ωB97M-V": 7.92, "PBE0-D3(BJ)": 8.05, "r²SCAN-D4": 8.54, "B2GP-PLYP-D3(BJ)": 9.53, "CCSD(T)": 8.46}, {"member": "Ni(CO)2(OH2) (L = OH2, aqua)", "note": "ωB97M-V is 0.55 eV from CCSD(T) for this value, so the main value is unsure. CCSD(T) is unsure, since its triples move it by 0.99 eV for this value. Its own record has more doubts.", "ωB97M-V": 7.18, "PBE0-D3(BJ)": 7.32, "r²SCAN-D4": 7.87, "B2GP-PLYP-D3(BJ)": 8.98, "CCSD(T)": 7.74}, {"member": "Ni(CO)2(thf) (L = thf, tetrahydrofuran)", "note": "The double hybrid lies 1.13 eV outside the other functionals' range for this value. Either side may be wrong, as where one determinant describes a species badly.", "ωB97M-V": 6.83, "PBE0-D3(BJ)": 6.94, "r²SCAN-D4": 7.48, "B2GP-PLYP-D3(BJ)": 8.61}, {"member": "Ni(CO)2(SMe2) (L = SMe2, dimethyl sulfide)", "note": "The double hybrid lies 1.23 eV outside the other functionals' range for this value. Either side may be wrong, as where one determinant describes a species badly. In B2GP-PLYP-D3(BJ), Ni(CO)2(SMe2)⁺ at the neutral's structure slid away from the electronic state that it started in.", "ωB97M-V": 7.17, "PBE0-D3(BJ)": 7.27, "r²SCAN-D4": 7.71, "B2GP-PLYP-D3(BJ)": 8.94}]}, {"quantity": "the adiabatic ionisation energy, in eV", "methods_and_checks": ["Single points in PySCF, in a triple-zeta basis with diffuse functions (quadruple zeta for CCSD(T)), on ωB97X-D3(BJ) structures, with a shared spin–orbit shift and, unless the value is vertical, zero-point energy. A member may never have been made. Each ion has the lowest form that any start reached. Other isomers weren't searched for, and may lie lower. The check that follows covers only the members that are marked as within it. On 23 measured adiabatic ionisation energies of transition metals' compounds (small oxides, carbonyls, Cp compounds and three monofluorides), ωB97M-V is off by a mean of 0.22 eV (2.9%), which passes the limit of 5% that was set beforehand, as do its trends."], "members": [{"member": "Ni(C2H4)(CO)2 (L = C2H4, ethylene)", "note": "ωB97M-V is 0.65 eV from CCSD(T) for this value, so the main value is unsure. CCSD(T) is unsure, since its triples move it by 1.07 eV for this value. Its own record has more doubts.", "ωB97M-V": 7.36, "PBE0-D3(BJ)": 7.62, "r²SCAN-D4": 8.36, "B2GP-PLYP-D3(BJ)": 9.17, "CCSD(T)": 8.01}, {"member": "Ni(vtms)(CO)2 (L = vtms, vinyltrimethylsilane)", "note": "The double hybrid lies 0.96 eV outside the other functionals' range for this value. Either side may be wrong, as where one determinant describes a species badly. ", "ωB97M-V": 7.07, "PBE0-D3(BJ)": 7.31, "r²SCAN-D4": 7.95, "B2GP-PLYP-D3(BJ)": 8.91}, {"member": "Ni(C2Me2)(CO)2 (L = C2Me2, 2-butyne)", "note": "The double hybrid lies 0.88 eV outside the other functionals' range for this value. Either side may be wrong, as where one determinant describes a species badly.", "ωB97M-V": 6.99, "PBE0-D3(BJ)": 7.22, "r²SCAN-D4": 7.89, "B2GP-PLYP-D3(BJ)": 8.76}, {"member": "Ni(CO)3 (L = CO, carbonyl)", "note": "It's within the check. ωB97M-V is 0.62 eV from CCSD(T) for this value, so the main value is unsure. CCSD(T) is unsure, since its triples move it by 1.15 eV for this value. Its own record has more doubts.", "ωB97M-V": 7.57, "PBE0-D3(BJ)": 7.85, "r²SCAN-D4": 8.65, "B2GP-PLYP-D3(BJ)": 9.56, "CCSD(T)": 8.19}, {"member": "Ni(CO)2(N2) (L = N2, dinitrogen)", "note": "ωB97M-V is 0.69 eV from CCSD(T) for this value, so the main value is unsure. CCSD(T) is unsure, since its triples move it by 1.25 eV for this value. Its own record has more doubts.", "ωB97M-V": 7.22, "PBE0-D3(BJ)": 7.55, "r²SCAN-D4": 8.43, "B2GP-PLYP-D3(BJ)": 9.26, "CCSD(T)": 7.91}, {"member": "Ni(CO)2(CNMe) (L = CNMe, methyl isocyanide)", "note": "ωB97M-V is 0.63 eV from CCSD(T) for this value, so the main value is unsure. CCSD(T) is unsure, since its triples move it by 1.14 eV for this value. Its own record has more doubts.", "ωB97M-V": 6.52, "PBE0-D3(BJ)": 6.77, "r²SCAN-D4": 7.52, "B2GP-PLYP-D3(BJ)": 8.51, "CCSD(T)": 7.15}, {"member": "Ni(CO)2(PF3) (L = PF3, trifluorophosphine)", "note": "The double hybrid lies 1.02 eV outside the other functionals' range for this value. Either side may be wrong, as where one determinant describes a species badly.", "ωB97M-V": 7.64, "PBE0-D3(BJ)": 7.81, "r²SCAN-D4": 8.47, "B2GP-PLYP-D3(BJ)": 9.49}, {"member": "Ni(CO)2(PH3) (L = PH3, phosphine)", "note": "ωB97M-V is 0.60 eV from CCSD(T) for this value, so the main value is unsure. CCSD(T) is unsure, since its triples move it by 1.08 eV for this value. Its own record has more doubts.", "ωB97M-V": 6.89, "PBE0-D3(BJ)": 7.08, "r²SCAN-D4": 7.78, "B2GP-PLYP-D3(BJ)": 8.78, "CCSD(T)": 7.49}, {"member": "Ni(CO)2(PMe3) (L = PMe3, trimethylphosphine)", "note": "The double hybrid lies 1.12 eV outside the other functionals' range for this value. Either side may be wrong, as where one determinant describes a species badly.", "ωB97M-V": 6.41, "PBE0-D3(BJ)": 6.56, "r²SCAN-D4": 7.2, "B2GP-PLYP-D3(BJ)": 8.33}, {"member": "Ni(CO)2(NH3) (L = NH3, ammine)", "note": "ωB97M-V is 0.67 eV from CCSD(T) for this value, so the main value is unsure. CCSD(T) is unsure, since its triples move it by 1.13 eV for this value. Its own record has more doubts.", "ωB97M-V": 6.33, "PBE0-D3(BJ)": 6.53, "r²SCAN-D4": 7.26, "B2GP-PLYP-D3(BJ)": 8.25, "CCSD(T)": 7.0}, {"member": "Ni(CO)2(NMe3) (L = NMe3, trimethylamine)", "note": "The double hybrid lies 1.05 eV outside the other functionals' range for this value. Either side may be wrong, as where one determinant describes a species badly.", "ωB97M-V": 6.16, "PBE0-D3(BJ)": 6.36, "r²SCAN-D4": 7.03, "B2GP-PLYP-D3(BJ)": 8.08}, {"member": "Ni(CO)2(py) (L = py, pyridine)", "note": "The double hybrid lies 1.03 eV outside the other functionals' range for this value. Either side may be wrong, as where one determinant describes a species badly.", "ωB97M-V": 6.06, "PBE0-D3(BJ)": 6.26, "r²SCAN-D4": 6.97, "B2GP-PLYP-D3(BJ)": 8.0}, {"member": "Ni(CO)2(NCMe) (L = NCMe, acetonitrile)", "note": "Ni(CO)2(NCMe) has 1 further Ni–C contact at a bonding distance (1.94 Å). Ni(CO)2(NCMe)⁺ has 1 stretched or broken Ni–C bond (3.09 Å). So this value isn't comparable with an intact ion's. The methods disagree on the form of Ni(CO)2(NCMe): another is lower in B2GP-PLYP-D3(BJ), by up to 0.22 eV. ωB97M-V is 0.64 eV from CCSD(T) for this value, so the main value is unsure. Its own record has more doubts.", "ωB97M-V": 6.23, "PBE0-D3(BJ)": 6.47, "r²SCAN-D4": 7.22, "B2GP-PLYP-D3(BJ)": 7.97, "CCSD(T)": 6.87}, {"member": "Ni(CO)2(OH2) (L = OH2, aqua)", "note": "ωB97M-V is 0.69 eV from CCSD(T) for this value, so the main value is unsure. CCSD(T) is unsure, since its triples move it by 1.17 eV for this value. Its own record has more doubts.", "ωB97M-V": 6.47, "PBE0-D3(BJ)": 6.7, "r²SCAN-D4": 7.44, "B2GP-PLYP-D3(BJ)": 8.41, "CCSD(T)": 7.16}, {"member": "Ni(CO)2(thf) (L = thf, tetrahydrofuran)", "note": "The double hybrid lies 1.05 eV outside the other functionals' range for this value. Either side may be wrong, as where one determinant describes a species badly.", "ωB97M-V": 6.14, "PBE0-D3(BJ)": 6.34, "r²SCAN-D4": 7.02, "B2GP-PLYP-D3(BJ)": 8.06}, {"member": "Ni(CO)2(SMe2) (L = SMe2, dimethyl sulfide)", "note": "The double hybrid lies 1.09 eV outside the other functionals' range for this value. Either side may be wrong, as where one determinant describes a species badly.", "ωB97M-V": 6.54, "PBE0-D3(BJ)": 6.73, "r²SCAN-D4": 7.4, "B2GP-PLYP-D3(BJ)": 8.49}], "agreement": {"margin": 0.05, "all methods": {"on_each_member's_sign": {"agree": 16, "disagree": 0}, "on_each_pair's_order": {"agree": 105, "disagree": 5, "too_close_to_tell": 10}}, "PBE0-D3(BJ) against ωB97M-V": {"on_each_member's_sign": {"agree": 16, "disagree": 0}, "on_each_pair's_order": {"agree": 114, "disagree": 0, "too_close_to_tell": 6}, "mean_difference": 0.222, "mean_absolute_difference_as_percent_of_the_mean_size": 3.3, "mean_absolute_difference_in_changes_between_members_as_percent_of_their_mean_size": 8.2}, "r²SCAN-D4 against ωB97M-V": {"on_each_member's_sign": {"agree": 16, "disagree": 0}, "on_each_pair's_order": {"agree": 109, "disagree": 3, "too_close_to_tell": 8}, "mean_difference": 0.937, "mean_absolute_difference_as_percent_of_the_mean_size": 13.9, "mean_absolute_difference_in_changes_between_members_as_percent_of_their_mean_size": 18.5}, "B2GP-PLYP-D3(BJ) against ωB97M-V": {"on_each_member's_sign": {"agree": 16, "disagree": 0}, "on_each_pair's_order": {"agree": 111, "disagree": 4, "too_close_to_tell": 5}, "mean_difference": 1.9, "mean_absolute_difference_as_percent_of_the_mean_size": 28.3, "mean_absolute_difference_in_changes_between_members_as_percent_of_their_mean_size": 15.2}, "CCSD(T) against ωB97M-V": {"on_each_member's_sign": {"agree": 8, "disagree": 0}, "on_each_pair's_order": {"agree": 27, "disagree": 0, "too_close_to_tell": 1}, "mean_difference": 0.649, "mean_absolute_difference_as_percent_of_the_mean_size": 9.5, "mean_absolute_difference_in_changes_between_members_as_percent_of_their_mean_size": 6.5}}}, {"quantity": "the adiabatic electron affinity, in eV"}, {"quantity": "the peak of the total cross section for ionisation by electrons, in Å²", "methods_and_checks": ["The binary-encounter-Bethe (BEB) model, on PySCF's Hartree–Fock orbitals with its threshold moved to DFT's ionisation energy, or on G₀W₀'s levels from ωB97X-D3(BJ). Both have core potentials beyond Ne. On 1 measured peak cross section of a transition metal's compound, BEB on Hartree–Fock's levels is off by 0.30 Å² (2.0%), but that is too few to judge."], "members": [{"member": "Ni(C2H4)(CO)2 (L = C2H4, ethylene)", "BEB on Hartree–Fock's levels": 13.2, "BEB on G₀W₀'s levels": 15.7}, {"member": "Ni(vtms)(CO)2 (L = vtms, vinyltrimethylsilane)", "BEB on Hartree–Fock's levels": 24.0, "BEB on G₀W₀'s levels": 28.2}, {"member": "Ni(C2Me2)(CO)2 (L = C2Me2, 2-butyne)", "BEB on Hartree–Fock's levels": 17.7, "BEB on G₀W₀'s levels": 20.2}, {"member": "Ni(CO)3 (L = CO, carbonyl)", "BEB on Hartree–Fock's levels": 10.8, "BEB on G₀W₀'s levels": 13.1}, {"member": "Ni(CO)2(N2) (L = N2, dinitrogen)", "BEB on Hartree–Fock's levels": 11.0, "BEB on G₀W₀'s levels": 13.4}, {"member": "Ni(CO)2(CNMe) (L = CNMe, methyl isocyanide)", "BEB on Hartree–Fock's levels": 14.4, "BEB on G₀W₀'s levels": 17.5}, {"member": "Ni(CO)2(PF3) (L = PF3, trifluorophosphine)", "BEB on Hartree–Fock's levels": 13.1, "BEB on G₀W₀'s levels": 16.0}, {"member": "Ni(CO)2(PH3) (L = PH3, phosphine)", "BEB on Hartree–Fock's levels": 12.7, "BEB on G₀W₀'s levels": 15.3}, {"member": "Ni(CO)2(PMe3) (L = PMe3, trimethylphosphine)", "BEB on Hartree–Fock's levels": 19.9, "BEB on G₀W₀'s levels": 23.8}, {"member": "Ni(CO)2(NH3) (L = NH3, ammine)", "BEB on Hartree–Fock's levels": 12.0, "BEB on G₀W₀'s levels": 14.6}, {"member": "Ni(CO)2(NMe3) (L = NMe3, trimethylamine)", "BEB on Hartree–Fock's levels": 18.7, "BEB on G₀W₀'s levels": 22.4}, {"member": "Ni(CO)2(py) (L = py, pyridine)", "BEB on Hartree–Fock's levels": 19.9, "BEB on G₀W₀'s levels": 24.2}, {"member": "Ni(CO)2(NCMe) (L = NCMe, acetonitrile)", "note": "Ni(CO)2(NCMe) has 1 further Ni–C contact at a bonding distance (1.94 Å). The methods disagree on the form of Ni(CO)2(NCMe): another is lower in B2GP-PLYP-D3(BJ), by up to 0.22 eV.", "BEB on Hartree–Fock's levels": 13.8, "BEB on G₀W₀'s levels": 16.6}, {"member": "Ni(CO)2(OH2) (L = OH2, aqua)", "BEB on Hartree–Fock's levels": 11.3, "BEB on G₀W₀'s levels": 13.9}, {"member": "Ni(CO)2(thf) (L = thf, tetrahydrofuran)", "BEB on Hartree–Fock's levels": 19.5, "BEB on G₀W₀'s levels": 23.5}, {"member": "Ni(CO)2(SMe2) (L = SMe2, dimethyl sulfide)", "BEB on Hartree–Fock's levels": 17.0, "BEB on G₀W₀'s levels": 20.6}], "agreement": {"BEB on G₀W₀'s levels against BEB on Hartree–Fock's levels": {"on_each_member's_sign": {"agree": 16, "disagree": 0}, "on_each_pair's_order": {"agree": 117, "disagree": 2, "too_close_to_tell": 1}, "mean_difference": 3.12, "mean_absolute_difference_as_percent_of_the_mean_size": 20.1, "mean_absolute_difference_in_changes_between_members_as_percent_of_their_mean_size": 17.5}}}, {"quantity": "the mean static electronic polarisability, in Å³", "methods_and_checks": ["ωB97M-V without its VV10 term, in PySCF, with all electrons in x2c-TZVPPall and diffuse functions. The polarisability is the electronic part alone, from the dipole in small static fields. The check that follows covers only the members that are marked as within it. On 16 measured polarisabilities (of hydrides, halides, three metallocenes and OsO4), ωB97M-V is off by a mean of 0.31 Å³ (3.6%), which passes the limit of 6% that was set beforehand, as do its trends."], "members": [{"member": "Ni(C2H4)(CO)2 (L = C2H4, ethylene)", "ωB97M-V": 12.2}, {"member": "Ni(vtms)(CO)2 (L = vtms, vinyltrimethylsilane)", "ωB97M-V": 21.3}, {"member": "Ni(C2Me2)(CO)2 (L = C2Me2, 2-butyne)", "ωB97M-V": 15.8}, {"member": "Ni(CO)3 (L = CO, carbonyl)", "ωB97M-V": 11.0}, {"member": "Ni(CO)2(N2) (L = N2, dinitrogen)", "ωB97M-V": 11.2}, {"member": "Ni(CO)2(CNMe) (L = CNMe, methyl isocyanide)", "ωB97M-V": 14.4}, {"member": "Ni(CO)2(PF3) (L = PF3, trifluorophosphine)", "ωB97M-V": 12.3}, {"member": "Ni(CO)2(PH3) (L = PH3, phosphine)", "ωB97M-V": 13.2}, {"member": "Ni(CO)2(PMe3) (L = PMe3, trimethylphosphine)", "ωB97M-V": 18.6}, {"member": "Ni(CO)2(NH3) (L = NH3, ammine)", "ωB97M-V": 10.6}, {"member": "Ni(CO)2(NMe3) (L = NMe3, trimethylamine)", "ωB97M-V": 15.8}, {"member": "Ni(CO)2(py) (L = py, pyridine)", "ωB97M-V": 18.5}, {"member": "Ni(CO)2(NCMe) (L = NCMe, acetonitrile)", "note": "Ni(CO)2(NCMe) has 1 further Ni–C contact at a bonding distance (1.94 Å). The methods disagree on the form of Ni(CO)2(NCMe): another is lower in B2GP-PLYP-D3(BJ), by up to 0.22 eV.", "ωB97M-V": 13.0}, {"member": "Ni(CO)2(OH2) (L = OH2, aqua)", "ωB97M-V": 9.98}, {"member": "Ni(CO)2(thf) (L = thf, tetrahydrofuran)", "ωB97M-V": 16.3}, {"member": "Ni(CO)2(SMe2) (L = SMe2, dimethyl sulfide)", "ωB97M-V": 16.1}]}]}